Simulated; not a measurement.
{"formula": "AsPO5", "space_group": "P2_12_12_1", "property": "surface energy and band edges", "of": {"face": "(0 1 1)", "termination": "O, with O at 0.29 Å, P at 0.98 Å and 2 O at 1.85 Å beneath it as cut"}, "method": {"name": "r²SCAN on a slab, with HSE06 for the band edges that are marked so", "program": "dft", "known_error": "In our tests on ten faces, ionisation energies were on average 0.4 eV off in HSE06 and 0.8 in r²SCAN, and up to 1.1 and 1.7 too low (MgO), and seven faces' affinities 0.3 and 0.4 eV off on average, and up to 0.9 and 1.2; the surface energy is untested."}, "notes": ["The band edges given are the crystal's own.", "Broken As–O bonds may be left dangling, and a face that rebonds can have a far lower energy and other band edges.", "The surface stress is rough: in our test on one face of a metal, it went from 0.8 to 1.9 N/m with the mesh and the thickness.", "The cut isn't flat, but goes round some atoms.", "The cut breaks 7.5 As–O (1.83 to 1.84 Å) bonds per nm², for the two new faces together.", "The slab is bare and stoichiometric. A learned potential (PET-OMat) chose its cut and starting positions, from which r²SCAN relaxed it, with its middle held. A reconstruction may have been missed.", "The remaining notes are on the crystal's structure and ground state.", "The gap in r²SCAN is typically 20 to 30% too narrow, by our tests."], "caution": "Some of these results are doubtful; see the notes after them.", "structure": {"cell": {"a": 4.549, "b": 8.181, "c": 8.471}, "sites": [["As", "4a", 0.1229, 0.1501, 0.4017], ["P", "4a", 0.1121, 0.534, 0.7828], ["O", "4a", 0.0436, 0.5037, 0.9597], ["O", "4a", 0.0886, 0.82, 0.0394], ["O", "4a", 0.1571, 0.5964, 0.2465], ["O", "4a", 0.1636, 0.0206, 0.8216], ["O", "4a", 0.2136, 0.7117, 0.7521]], "relaxed_in": "r²SCAN", "starting_structure": "a measured one from the Crystallography Open Database", "slab": {"atoms": 84, "thickness_A": 17.7, "surface_cell": {"a": 4.55, "b": 11.78, "gamma": 90.0}}}, "values": {"surface_energy_J_per_m2": 1.36, "ionisation_energy_eV": 8.98, "electron_affinity_eV": 5.71, "ionisation_energy_hse06_eV": 9.77, "electron_affinity_hse06_eV": 5.23, "work_function_eV": 8.55, "gap_at_face_eV": 0.0, "tensile_surface_stress_averaged_over_directions_N_per_m": -1.1, "outer_atoms_move_out_from_slab_middle_A": {"O": 0.03}}, "ground_state": {"method": "r²SCAN", "program": "dft", "energy_above_hull_meV_per_atom": 0, "magnetic_order": "none"}, "notes_on_the_results": {"notes": ["The face has states of its own at the Fermi level. Moments or a larger reconstruction could open a gap and lower the energy.", "HSE06 was run on a mesh that is coarse for a slab with no gap, so its band edges are less sure.", "The remaining notes are on the crystal's structure and ground state.", "An estimate puts this formula's other structure higher. It rests on a stored DFT result in the DFT code's r²SCAN+rVV10, shifted by a fit to the scale of the DFT code's r²SCAN. Only the shift depends on a structure that a learned potential relaxed."]}, "run_times": {"this_property": ["The learned potential PET-OMat, first guess at the structure, which DFT may not use (28 atoms): 19 s on 4 vCPUs (AMD EPYC).", "The learned potential PET-OMat, screening and relaxations of candidate slabs, 4 runs: from 3.9 min (at most 128 atoms, 1 face) to 12 min (at most 128 atoms, 12 faces) on 16 vCPUs (AMD EPYC), summing to 27 min.", "r²SCAN relaxation in a fixed cell, 2 runs (56 atoms, 8 k-points, cell with vacuum): 5 s (8 steps) and 6 s (7 steps) on one H100 GPU.", "r²SCAN relaxation in a fixed cell, 5 runs (cell with vacuum): from 36 s (56 atoms, 8 k-points, 7 steps) to 2.4 min (84 atoms, 32 k-points, 7 steps) on 16 vCPUs, summing to 6.4 min.", "r²SCAN single point, 6 runs: from 12 s (28 atoms, 45 k-points) to 65 s (56 atoms, 15 k-points, cell with vacuum) on 4 vCPUs, summing to 3.2 min.", "r²SCAN single point, 6 runs: from 17 s (56 atoms, 10 k-points, cell with vacuum) to 2.4 min (84 atoms, 60 k-points, cell with vacuum) on 16 vCPUs, summing to 6.4 min.", "r²SCAN single point with band energies, 2 runs (84 atoms, 15 k-points, bands at 22 k-points, cell with vacuum): 68 to 80 s each on 16 vCPUs (AMD EPYC).", "r²SCAN single point with band energies, 2 runs (28 atoms, bands at 1 k-point): 13 s (16 k-points) and 17 s (45 k-points) on 4 vCPUs (AMD EPYC).", "HSE06 single point (28 atoms, 16 k-points): 20 s on 16 vCPUs (Intel Xeon 6975P-C).", "HSE06 single point, 3 runs (56 atoms, cell with vacuum): from 70 s (6 k-points) to 2.7 min (10 k-points) on 16 vCPUs (AMD EPYC), summing to 5.1 min.", "Together these used 13 vCPU-hours and 11 s of an H100.", "These runs were for 3 cuts of its faces together."]}}